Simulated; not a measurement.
{"formula": "YGeF7", "space_group": "P2_1", "property": "relaxed structure and formation energy", "method": {"name": "r²SCAN", "program": "dft", "known_error": "On oxides and halides in our tests, it missed measured formation enthalpies by 0.07 eV per atom and volumes by 1% on average. Its competing phases and elements may have used any of our builds. Put on one zero, their energies agreed within 0.13 meV per atom in nine of ten, but about one magnetic run in fifty ended in another state."}, "notes": ["A learned potential took the relaxation's first steps, and DFT finished it. No distortion of lower symmetry was looked for, except any that an order of spins or orbitals brings, so the crystal may be unstable against one.", "The hull is built from a list of measured and predicted phases of these elements, in the same method. Most of those were relaxed by a learned potential and then loosely by DFT, which in a few left the potential's cell as it was.", "In our tests the cohesive energies of 22 transition metals missed by 0.4 eV per atom on average, and a compound carries its elements' errors in proportion.", "A label such as F1 counts that element's sites, in the structure's order.", "The formation energy is relative to hcp Y (ferromagnetic in r²SCAN, unlike the real metal; the moments lower that metal by about 40 meV per Y atom), diamond Ge and F₂ molecules.", "The gap of a halide in r²SCAN is typically 25 to 35% too narrow, by our tests."], "caution": "Some of these results are doubtful; see the notes after them.", "structure": {"cell": {"a": 5.806, "b": 5.371, "c": 7.852, "beta": 101.95}, "sites": [["Y", "2a", 0.1629, 0, 0.1879], ["Ge", "2a", 0.3075, 0.0146, 0.7216], ["F", "2a", 0.076, 0.6618, 0.0301], ["F", "2a", 0.0644, 0.8047, 0.7106], ["F", "2a", 0.1122, 0.2795, 0.7065], ["F", "2a", 0.262, 0.0053, 0.4893], ["F", "2a", 0.3616, 0.0275, 0.9551], ["F", "2a", 0.4806, 0.2643, 0.2628], ["F", "2a", 0.4574, 0.7319, 0.2781]], "relaxed_in": "r²SCAN", "before_relaxation": {"source": "a guess, made by putting other elements into another crystal's structure, and relaxing or resizing it with learned potentials", "space_group": "P2_1", "cell": {"a": 5.742, "b": 5.468, "c": 7.868, "beta": 103.03}, "sites": [["Y", "2a", 0.1597, 0, 0.188], ["Ge", "2a", 0.3097, 0.0153, 0.723], ["F", "2a", 0.0803, 0.6655, 0.0299], ["F", "2a", 0.0804, 0.788, 0.7089], ["F", "2a", 0.0915, 0.2582, 0.7], ["F", "2a", 0.2709, 0.006, 0.4909], ["F", "2a", 0.3599, 0.0317, 0.9562], ["F", "2a", 0.4576, 0.2865, 0.2557], ["F", "2a", 0.4717, 0.7507, 0.2749]]}}, "values": {"formation_energy_eV_per_atom": -3.476, "energy_above_hull_meV_per_atom": 11, "cohesive_energy_eV_per_atom": 5.05, "band_gap_eV": 7.12, "gap_is_direct": true, "least_direct_gap_eV": 7.12, "density_g_per_cm3": 4.08, "volume_Å3_per_atom": 13.31, "magnetic_order": "none", "dimensions_of_bonding": 3, "is_polar": true, "nearest_neighbours_Å": {"Ge–F": 1.79, "Y–F": 2.15}, "neighbours": {"Y": "8 F at 2.15 to 2.36 Å", "Ge": "6 F (2 at 1.79, 2 at 1.80 and 2 at 1.81 Å) [GeF₆ octahedron]", "F1": "2 Y at 2.15 and 2.20 Å (145° apart)", "F2, F3, F4, F5, F6 and F7": "1 Ge at 1.79 to 1.81 Å and 1 Y at 2.24 to 2.36 Å"}, "shortest_distances_of_other_pairs_Å": {"Y–Ge": 3.92}, "lowest_mixture_of_other_formulas": [{"formula": "GeF4", "space_group": "Cmce", "share_of_atoms": 0.556, "formation_energy_eV_per_atom": -2.532, "structure_is_from": "our own calculations"}, {"formula": "YF3", "space_group": "Pnma", "share_of_atoms": 0.444, "formation_energy_eV_per_atom": -4.486, "structure_is_from": "the Materials Project"}], "energy_above_that_mixture_meV_per_atom": -76}, "notes_on_the_results": {"notes": ["Through its 8 F, Y shares corners with 2 Y and 6 Ge. Through its 6 F, Ge shares corners with 6 Y.", "The crystal lies 11 meV per atom above another structure of this formula, one built by analogy with a form of YPtF₇, in space group P2_1/c. That structure has a formation energy of −3.487 eV per atom and 13.0 Å³ per atom, and is listed with 36 atoms in its primitive cell. On its own mesh of k-points, that structure's gap is 7.2 eV in r²SCAN.", "The GeF₄ in the mixture lies 4 meV per atom below a measured form, which is in space group I-43m (COD 1530188).", "No moments survive from a start with parallel spins.", "The band gap is direct, at Γ. The valence bands are as high at the zone-boundary point k = (0.5, 0, 0), to within 0.01 eV. Here k is in the reciprocal axes of the conventional cell."]}, "run_times": {"relaxation_and_ground_state": ["The learned potential PET-MAD, first guess at the structure, which DFT may not use (18 atoms): 15 s on 4 vCPUs (Intel Xeon).", "r²SCAN single point (18 atoms, 36 k-points, spin-polarised): 25 s on 4 vCPUs (AMD EPYC).", "r²SCAN single point (18 atoms, 160 k-points): 13 s on 16 vCPUs (AMD EPYC).", "r²SCAN relaxation (18 atoms, 36 k-points, 7 steps): 11 s on 16 vCPUs (AMD EPYC).", "r²SCAN single point with band energies (18 atoms, 36 k-points, bands at 96 k-points): 13 s on 16 vCPUs (AMD EPYC).", "r²SCAN single point with band energies (18 atoms, 36 k-points, bands at 16 k-points): 12 s on 4 vCPUs (AMD EPYC).", "Together these used 13 vCPU-minutes."]}}